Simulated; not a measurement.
{"material": "amorphous La₂O₃", "defect": "B in place of La", "method": "These results are calculated by density functional theory, in the hybrid HSE06 unless a key names another functional. The film is modelled by 6 periodic cells, with no surface, which were chosen from 9 for a low energy and a wide gap. First the learned potential PET-MAD-S 1.6 quenched them from the melt at about 400 K/ps, with springs to keep hot anions from pairing. r²SCAN then aged each by keeping whichever of over 100 local disturbances lowered it, and r²SCAN+rVV10 relaxed it to zero stress. Plain r²SCAN then relaxed its atoms once more. Each site is a random La atom of a cell. The film only relaxes about the defect, and isn't melted or annealed with it, so an impurity that was there during growth may be bonded otherwise. Our plane-wave PAW DFT code relaxed each charge at fixed volume and spin, first in r²SCAN (500 eV) from distorted starts and from the neighbouring charges' structures, and then in HSE06 (450 eV) from the best of those, at Γ. Spin–orbit coupling and zero-point motion are left out. Charged cells have Kumagai and Oba's correction, and vertical levels that of Gake et al., both in our own code, with the film's dielectric constants from perturbation theory in r²SCAN, at Γ in one to three of its cells.", "known_error": "In our tests, mostly on vacancies, H and main-group guests in oxides and nitrides, a site's thermodynamic level in HSE06 moved by 0.05 eV in VASP at the same structures (root mean square), by 0.2 in a cell four times as large, and by 0.2 with 60% more starts, which moved a mean of six sites by 0.1. Most hardly moved, and a few by 1 eV or more. Those starts moved HSE06's vertical levels by 0.4 eV, and formation energies in both HSE06 and r²SCAN by 0.2, apart from two sites in Si₃N₄. Where we compared them, HSE06's gaps of such cells lay from about 1.5 eV under measured ones (SiO₂ and AlN) to about 1 over (Nb₂O₅), so whether a level near an edge is in a real film's gap isn't settled.", "check_against_measurements": "In HSE06, eleven vertical levels in amorphous oxides were 0.9 eV from measured absorption, photoemission and detrapping energies (root mean square), which misses our bar of 0.6, though an absorption also has the attraction that these leave out. The error in a change was 1.2 eV, against 2.1 for predicting none. HSE06's thermodynamic levels in two silicate glasses failed against redox potentials in melts: under 80% of pairs were in order, and changes were worse than predicting none. A melt compensates each charge and these cells don't, and the errors follow the defect's charge, by about 1 eV for each unit.", "definitions": "A level is the Fermi level at which two relaxed charges are equal in energy, whatever barrier lies between them. A vertical level keeps the atoms of its first charge, and has no attraction between electron and hole. Each method's edges are its own highest filled and lowest empty levels of the same cell with nothing added. They can be tail states, and they and the film's own traps can lie on the miscoordinated atoms that a fast quench leaves. U is the level at which a charge gains an electron less that at which it loses one. It is given only at sites where every carrier is on or beside the defect, and the spin on the B changes in both steps with no bond between anions made or broken, so its mean needn't be the difference of the mean levels. A carrier counts as spread if under about half of it lies in a sphere of 15 atoms' volume. So small a cell can't hold a shallow, hydrogen-like state. A state with no unpaired electron is spin-restricted. Each method has its own state of each charge, which is the lowest that it found, except that one with a spread carrier has to be 0.7 eV lower to count, and one with a carrier trapped elsewhere 0.5 eV. Charges that weren't tried can be lower, as the film itself can trap further carriers. A bond is any contact within 0.45 Å of the covalent radii's sum that no third atom bridges at over 80°. Formation energies have the Fermi level at the method's own valence edge, and exchange atoms with α-rhombohedral B and double hcp La. They leave out what the glass itself gained, where undoing the defect shows a gain. If the B held all the change, its formal valence would be the charge plus 3. An atom's spin or share is that in its Voronoi cell.", "charges_tried": ["+1", "0", "−1"], "site": "5 of 6", "place_angstrom": [1.46, 9.87, 4.12], "bonds_of_the_La_that_was_there_in_r2scan": "O at 2.41, O at 2.46, O at 2.46, O at 2.48, O at 2.57, O at 2.65, O at 2.67 Å", "the_host_cells_atoms_by_number_of_bonds_in_r2scan": {"La": {"5": 8, "6": 17, "7": 15, "8": 2}, "O": {"3": 3, "4": 47, "5": 12, "6": 1}}, "structure_before_relaxing_made_from_the_r2scan_host": {"lattice_angstrom": [[12.421, 0.421, 0.186], [0.425, 12.312, 0.241], [0.185, 0.238, 12.143]], "positions_angstrom": {"La1": [4.16, 7.69, 5.84], "La2": [9.65, 11.9, 9.86], "La3": [10.95, 7.91, 4.19], "La4": [7.41, 8.99, 4.88], "La5": [0.98, 8.54, 7.6], "La6": [1.62, 6.64, 2.17], "La7": [3.49, 9.17, 10.96], "La8": [10.35, 8.55, 9.67], "La9": [2.48, 11.75, 0.96], "La10": [3.89, 10.97, 7.68], "La11": [0.43, 1.17, 6.45], "La12": [2.88, 1.97, 9.9], "La13": [11.09, 0.85, 3.43], "La14": [5.96, 11.67, 10.76], "La15": [8.38, 11.49, 2.75], "La16": [4.83, 6.02, 12.04], "La17": [8.47, 5.75, 6.68], "La18": [6.52, 2.39, 9.13], "La19": [6.88, 8.6, 8.55], "La20": [10.77, 6.17, 0.32], "La21": [4.8, 8.68, 2.32], "La22": [4.47, 5.54, 8.35], "La23": [11.04, 4.44, 4.1], "La24": [4.81, 12.5, 3.65], "La25": [1.34, 4.95, 6.2], "La26": [11.62, 10.38, 1.04], "La27": [1.58, 5.58, 10.2], "La28": [1.01, 11.6, 9.94], "La29": [7.2, 2.44, 3.92], "La30": [7.65, 8.65, 12.23], "La31": [7.83, 6.08, 2.73], "La32": [10.48, 10.85, 6.29], "La33": [9.29, 2.31, 6.63], "La34": [1.57, 3.12, 1.08], "La35": [8.09, 5.39, 10.48], "La36": [11.13, 4.41, 8.86], "La37": [4.08, 2.4, 6.28], "La38": [5.24, 2.47, 0.69], "La39": [7.07, 12.0, 6.69], "La40": [11.02, 2.14, 12.18], "La41": [4.62, 4.96, 3.65], "O42": [3.0, 7.71, 3.79], "O43": [6.21, 4.19, 10.94], "O44": [0.93, 1.55, 11.61], "O45": [8.65, 6.51, 12.48], "O46": [6.22, 6.57, 7.38], "O47": [10.91, 5.13, 6.61], "O48": [0.17, 11.58, 5.33], "O49": [8.94, 6.93, 8.77], "O50": [10.26, 6.12, 2.58], "O51": [5.58, 9.43, 6.55], "O52": [8.47, 3.92, 8.38], "O53": [4.4, 3.28, 8.46], "O54": [2.92, 3.92, 11.28], "O55": [3.86, 4.99, 5.91], "O56": [12.84, 6.0, 4.26], "O57": [6.54, 7.21, 10.6], "O58": [2.16, 9.82, 9.03], "O59": [6.74, 2.1, 6.32], "O60": [6.37, 0.97, 2.03], "O61": [1.81, 2.81, 5.64], "O62": [5.86, 7.16, 4.21], "O63": [1.36, 10.24, 11.85], "O64": [5.23, 9.75, 0.22], "O65": [5.13, 9.86, 9.39], "O66": [8.86, 0.67, 4.42], "O67": [4.46, 12.48, 5.9], "O68": [12.52, 8.84, 2.68], "O69": [11.47, 10.37, 8.65], "O70": [3.43, 11.86, 10.85], "O71": [0.65, 5.27, 0.39], "O72": [5.96, 6.87, 1.39], "O73": [3.56, 6.82, 10.21], "O74": [2.58, 9.47, 6.21], "O75": [9.76, 10.01, 4.17], "O76": [1.96, 0.55, 8.1], "O77": [4.83, 2.62, 4.08], "O78": [1.05, 4.01, 8.54], "O79": [11.15, 2.11, 8.19], "O80": [6.52, 4.14, 2.39], "O81": [6.75, 11.35, 4.43], "O82": [8.04, 13.15, 10.68], "O83": [10.39, 4.28, 11.19], "O84": [0.61, 11.32, 2.32], "O85": [4.95, 1.61, 10.93], "O86": [12.11, 9.07, 5.85], "O87": [11.63, 2.87, 2.13], "O88": [8.2, 9.97, 10.22], "O89": [8.64, 4.17, 4.69], "O90": [7.45, 9.22, 2.36], "O91": [10.29, 12.47, 1.75], "O92": [10.29, 8.6, -0.15], "O93": [3.28, 4.7, 1.86], "O94": [2.38, 6.64, 7.57], "O95": [11.16, 2.42, 5.19], "O96": [3.21, 1.4, 1.52], "O97": [11.44, 12.35, 11.29], "O98": [5.79, 12.6, 8.54], "O99": [9.22, 12.53, 7.67], "O100": [3.27, 7.61, 0.82], "O101": [3.46, 10.71, 2.91], "O102": [8.82, 7.14, 4.86], "O103": [11.84, 6.82, 9.96], "O104": [8.43, 9.8, 6.94], "B105": [1.46, 9.87, 4.12]}}, "gap_in_hse06_ev": 4.7, "gap_in_r2scan_ev": 3.69, "levels": [{"charges": "+1/0", "above_valence_edge_in_hse06_ev": 0.92, "below_conduction_edge_in_hse06_ev": 3.78, "above_valence_edge_in_r2scan_ev": 0.29, "notes_on_hse06": ["Here a carrier lies mainly on the film's atoms beyond the defect's first neighbours at charge +1, in a trap that the film has anyway or that the defect made."]}, {"charges": "0/−1", "above_valence_edge_in_hse06_ev": 3.93, "below_conduction_edge_in_hse06_ev": 0.77, "above_valence_edge_in_r2scan_ev": 3.18, "notes_on_hse06": ["Here a carrier lies mainly on the film's atoms beyond the defect's first neighbours at charge −1, in a trap that the film has anyway or that the defect made."]}], "states_in_hse06": [{"charge": "+1", "unpaired_electrons": 1, "carriers": "some trapped elsewhere in the film", "lowest_of_the_charges_tried_at_fermi_levels": "below 0.92 eV", "formation_energy_in_r2scan_ev": 3.13, "correction_included_in_hse06_ev": -0.18, "bonds_of_the_added_B": "O at 1.38, O at 1.40, O at 1.41 Å", "atoms_with_most_spin": [{"atom": "O70", "spin": 0.65, "from_the_added_atom_angstrom": 6.0, "bonds": "La at 2.52, La at 2.63, La at 2.67, La at 2.67, La at 2.87, La at 2.91 Å"}, {"atom": "O76", "spin": 0.3, "from_the_added_atom_angstrom": 4.4, "bonds": "La at 2.38, La at 2.43, La at 2.46, La at 2.50 Å"}], "other_minima": [{"uncorrected_energy_over_this_in_hse06_ev": 0.29, "unpaired_electrons": 1}], "unpaired_electrons_tried_in_either_method": [1], "starts": {"HSE06": 3, "r²SCAN": 12}, "largest_force_ev_per_angstrom": 0.027, "relaxed_positions_of_atoms_that_moved_over_0.15_angstrom": {"La1": [4.2, 7.77, 5.66], "La2": [9.5, 11.7, 9.96], "La5": [1.04, 8.89, 7.02], "La7": [3.24, 9.16, 10.78], "La8": [10.58, 8.38, 9.33], "La11": [0.82, 1.11, 6.21], "La12": [2.85, 2.19, 9.88], "La13": [11.22, 0.61, 3.39], "La16": [4.9, 6.04, 11.88], "La17": [8.61, 5.67, 6.75], "La20": [10.91, 6.62, 0.53], "La21": [4.73, 8.65, 2.14], "La22": [4.41, 5.63, 8.16], "La23": [11.11, 4.28, 4.08], "La25": [1.23, 5.08, 6.21], "La26": [11.58, 10.4, 0.83], "La27": [1.57, 5.61, 10.39], "La28": [0.76, 11.62, 9.64], "La30": [7.8, 8.61, 12.12], "La32": [10.3, 10.76, 6.33], "La33": [9.5, 2.18, 6.62], "La35": [8.32, 5.29, 10.54], "La36": [11.34, 4.05, 8.92], "La37": [4.17, 2.53, 6.27], "O42": [3.29, 7.29, 3.59], "O43": [6.43, 4.11, 11.07], "O44": [1.01, 1.68, 11.58], "O45": [8.81, 6.55, 12.51], "O47": [11.09, 4.94, 6.73], "O48": [1.06, 11.36, 4.95], "O50": [10.19, 5.95, 2.7], "O52": [8.61, 3.84, 8.38], "O53": [4.53, 3.38, 8.47], "O54": [3.02, 4.01, 11.37], "O58": [2.13, 9.92, 8.7], "O61": [1.84, 2.98, 5.69], "O62": [5.96, 7.32, 4.12], "O63": [1.28, 10.28, 11.57], "O64": [4.32, 10.27, 0.33], "O66": [8.96, 0.58, 4.6], "O67": [3.96, 12.7, 5.89], "O68": [11.96, 8.28, 1.98], "O69": [11.57, 10.51, 8.55], "O70": [3.25, 11.99, 10.38], "O73": [3.55, 6.8, 10.05], "O74": [2.71, 9.77, 5.58], "O78": [1.26, 4.1, 8.69], "O79": [11.52, 1.88, 8.09], "O80": [6.6, 4.21, 2.56], "O81": [6.66, 11.44, 4.52], "O83": [10.34, 3.92, 11.06], "O84": [0.47, 11.46, 1.82], "O86": [11.49, 8.69, 6.28], "O87": [11.69, 2.69, 2.27], "O88": [7.83, 10.07, 10.25], "O89": [8.85, 3.95, 4.88], "O90": [7.24, 9.47, 2.08], "O92": [10.1, 8.79, -0.55], "O94": [2.34, 6.99, 7.16], "O95": [11.38, 2.14, 5.17], "O100": [3.22, 7.54, 0.64], "O101": [2.98, 10.88, 3.47], "O103": [11.81, 6.77, 10.2], "B105": [2.25, 10.69, 4.62]}}, {"charge": "0", "unpaired_electrons": 0, "lowest_of_the_charges_tried_at_fermi_levels": "above 0.92 eV and below 3.93 eV", "formation_energy_in_r2scan_ev": 3.42, "bonds_of_the_added_B": "O at 1.38, O at 1.40, O at 1.41 Å", "unpaired_electrons_tried_in_either_method": [0], "starts": {"HSE06": 2, "r²SCAN": 10}, "largest_force_ev_per_angstrom": 0.011, "relaxed_positions_of_atoms_that_moved_over_0.15_angstrom": {"La2": [9.56, 11.77, 9.92], "La5": [1.0, 8.86, 7.19], "La7": [3.3, 9.17, 10.87], "La8": [10.45, 8.47, 9.48], "La10": [3.98, 11.11, 7.8], "La11": [0.64, 1.21, 6.29], "La13": [11.24, 0.63, 3.37], "La20": [10.9, 6.6, 0.54], "La22": [4.4, 5.6, 8.21], "La26": [11.6, 10.39, 0.87], "La28": [0.96, 11.7, 9.81], "La30": [7.79, 8.61, 12.17], "La32": [10.27, 10.77, 6.31], "La35": [8.27, 5.32, 10.55], "La36": [11.23, 4.19, 8.87], "O42": [3.26, 7.22, 3.66], "O43": [6.38, 4.14, 11.09], "O47": [10.97, 4.96, 6.64], "O48": [1.14, 11.52, 4.99], "O50": [10.17, 5.94, 2.69], "O58": [2.15, 9.95, 8.82], "O61": [1.84, 2.95, 5.6], "O63": [1.31, 10.22, 11.64], "O64": [4.5, 10.19, 0.52], "O65": [5.09, 9.85, 9.54], "O68": [12.0, 8.25, 2.0], "O70": [3.33, 11.96, 10.7], "O74": [2.61, 9.8, 5.72], "O76": [2.02, 0.68, 8.04], "O78": [1.13, 4.19, 8.53], "O79": [11.36, 2.01, 8.09], "O83": [10.31, 3.98, 11.06], "O84": [0.52, 11.4, 1.89], "O86": [11.59, 8.81, 6.14], "O87": [11.7, 2.69, 2.24], "O88": [8.04, 9.96, 10.19], "O89": [8.74, 4.03, 4.81], "O90": [7.32, 9.35, 2.2], "O92": [10.1, 8.76, -0.39], "O94": [2.36, 6.97, 7.22], "O95": [11.23, 2.17, 5.15], "O101": [3.05, 10.85, 3.6], "O103": [11.79, 6.83, 10.21], "B105": [2.26, 10.73, 4.72]}}, {"charge": "−1", "unpaired_electrons": 1, "carriers": "some trapped elsewhere in the film", "lowest_of_the_charges_tried_at_fermi_levels": "above 3.93 eV", "formation_energy_in_r2scan_ev": 6.6, "correction_included_in_hse06_ev": 0.27, "bonds_of_the_added_B": "O at 1.39, O at 1.39, O at 1.40 Å", "atoms_with_most_spin": [{"atom": "La5", "spin": 0.21, "from_the_added_atom_angstrom": 3.4, "bonds": "O at 2.27, O at 2.27, O at 2.37, O at 2.46, O at 2.53 Å"}, {"atom": "La8", "spin": 0.2, "from_the_added_atom_angstrom": 6.8, "bonds": "O at 2.28, O at 2.29, O at 2.32, O at 2.44 Å"}, {"atom": "La27", "spin": 0.16, "from_the_added_atom_angstrom": 7.6, "bonds": "O at 2.29, O at 2.37, O at 2.40, O at 2.41, O at 2.42 Å"}], "unpaired_electrons_tried_in_either_method": [1], "starts": {"HSE06": 2, "r²SCAN": 13}, "largest_force_ev_per_angstrom": 0.026, "relaxed_positions_of_atoms_that_moved_over_0.15_angstrom": {"La1": [4.16, 7.84, 5.69], "La2": [9.56, 11.67, 9.91], "La5": [0.98, 8.88, 7.26], "La7": [3.23, 9.17, 10.81], "La8": [10.6, 8.28, 9.47], "La10": [3.98, 11.15, 7.78], "La11": [0.68, 1.22, 6.27], "La12": [2.98, 2.09, 9.9], "La13": [11.27, 0.62, 3.37], "La16": [4.85, 6.04, 11.87], "La20": [10.88, 6.57, 0.59], "La21": [4.75, 8.6, 2.19], "La22": [4.4, 5.63, 8.18], "La23": [11.08, 4.29, 4.13], "La25": [1.28, 5.12, 6.19], "La26": [11.64, 10.4, 0.83], "La27": [1.46, 5.64, 10.31], "La28": [1.0, 11.89, 9.84], "La30": [7.78, 8.59, 12.15], "La32": [10.26, 10.76, 6.32], "La33": [9.41, 2.2, 6.63], "La35": [8.3, 5.31, 10.55], "La36": [11.23, 4.15, 8.92], "O42": [3.26, 7.23, 3.63], "O43": [6.41, 4.16, 11.11], "O44": [0.92, 1.64, 11.46], "O47": [11.0, 4.94, 6.67], "O48": [1.21, 11.58, 4.94], "O50": [10.16, 5.91, 2.72], "O53": [4.57, 3.37, 8.47], "O58": [2.11, 10.16, 8.77], "O61": [1.82, 2.99, 5.57], "O63": [1.35, 10.33, 11.63], "O64": [4.48, 10.2, 0.5], "O65": [5.02, 9.84, 9.51], "O68": [11.98, 8.27, 2.0], "O69": [11.38, 10.38, 8.51], "O70": [3.34, 12.05, 10.69], "O74": [2.64, 9.83, 5.71], "O75": [9.63, 9.93, 4.16], "O76": [2.15, 0.84, 7.99], "O78": [1.14, 4.26, 8.52], "O79": [11.44, 1.94, 8.12], "O80": [6.56, 4.18, 2.53], "O83": [10.15, 3.76, 11.04], "O84": [0.53, 11.4, 1.88], "O86": [11.68, 8.89, 6.04], "O87": [11.7, 2.68, 2.25], "O88": [7.87, 10.04, 10.28], "O89": [8.76, 4.01, 4.84], "O90": [7.31, 9.35, 2.16], "O92": [10.13, 8.72, -0.48], "O94": [2.46, 7.02, 7.14], "O95": [11.25, 2.16, 5.16], "O100": [3.21, 7.56, 0.67], "O101": [3.1, 10.83, 3.57], "O103": [11.5, 6.37, 10.33], "B105": [2.3, 10.75, 4.7]}}]}